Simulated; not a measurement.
{"formula": "Mg2GeO4", "space_group": "Fd-3m", "property": "spin–orbit splittings at the band edges", "method": {"name": "r²SCAN with spin–orbit coupling", "program": "dft", "known_error": "In our tests on 11 semiconductors with no atom heavier than tellurium, r²SCAN's split-off energies were typically 5% under the measured ones (in Carrier and Wei, arXiv:cond-mat/0403409), while its gaps are usually too narrow, and its spin splittings have had only one test against measurement (Sakano et al., arXiv:1205.3005)."}, "notes": ["The bands, and so the gap, were made self-consistent with spin–orbit coupling, with no atom moved.", "The crystal has an inversion, which with time reversal keeps every level twofold, so no band's spins are split.", "The remaining notes are on the crystal's structure and ground state.", "The measured crystal that matches it was made under high pressure, and may be only metastable at normal pressure.", "The gap in r²SCAN is typically 20 to 30% too narrow, by our tests."], "caution": "The crystal's structure or ground state is in some doubt; see the notes after the results.", "values": {"r²SCAN_gap_without_the_coupling_eV": 4.12, "r²SCAN_gap_with_the_coupling_eV": 4.11, "valence_top_at": "Γ", "conduction_bottom_at": "Γ", "valence_spin_splitting_meV": 0, "valence_spin_splitting_coefficient_α_eV_Å": 0, "conduction_spin_splitting_meV": 0, "conduction_spin_splitting_coefficient_α_eV_Å": 0}, "measured": ["Measured on Mg2GeO4 (spinel, Fd-3m): optical gap 5.1 eV (film, spectroscopic ellipsometry)."], "structure": {"origin_choice": 2, "cell": {"a": 8.248}, "sites": [["Mg", "16c", 0, 0, 0], ["Ge", "8b", 0.375, 0.375, 0.375], ["O", "32e", 0.2502, 0.2502, 0.2502]], "relaxed_in": "r²SCAN", "starting_structure": "a measured one from the Crystallography Open Database"}, "ground_state": {"method": "r²SCAN", "program": "dft", "energy_above_hull_meV_per_atom": 0, "magnetic_order": "none"}, "notes_on_the_results": {"notes": ["Without the coupling, the valence edge at Γ is a threefold level. With it, the second pair of levels there lies under 1 meV lower than the first, and the third 31 meV lower. The closest fit to one threefold level has a split-off energy of 31 meV. That doesn't count as a value, since without the coupling another level lies only 244 meV beyond it, and may be among those pairs.", "Without the coupling, the conduction edge isn't a threefold level that lies clear of the other bands, so it gets no split-off energy.", "The remaining notes are on the crystal's structure and ground state.", "Learned potentials relaxed some other structures of this formula and put them higher, and DFT didn't calculate them, so one may still be lower."]}, "run_times": {"this_property": ["r²SCAN+SOC single point with band energies (14 atoms, 4×4×4 k-mesh, with a search for the band edges): 41 s on 16 vCPUs (AMD EPYC)."]}}